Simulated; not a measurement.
{"formula": "Li5NbO5", "space_group": "C2/c", "property": "relaxed structure and formation energy", "method": {"name": "r²SCAN", "program": "dft", "known_error": "On oxides and halides in our tests, it missed measured formation enthalpies by 0.07 eV per atom and volumes by 1% on average. Its competing phases and elements may have used one too. Put on one zero, their energies agreed within 0.13 meV per atom in nine of ten, but about one magnetic run in fifty ended in another state."}, "notes": ["A learned potential took the relaxation's first steps, and DFT finished it. No distortion of lower symmetry was looked for, except any that an order of spins or orbitals brings, so the crystal may be unstable against one.", "The hull is built from a list of measured and predicted phases of these elements, in the same method. Most of those were relaxed by a learned potential and then loosely by DFT, which in a few left the potential's cell as it was.", "In our tests the cohesive energies of 22 transition metals missed by 0.4 eV per atom on average, and a compound carries its elements' errors in proportion.", "A label such as Li1 counts that element's sites, in the structure's order.", "The formation energy is relative to bcc Li, bcc Nb and O₂ molecules.", "The relaxed crystal is itself among the listed phases, one from the Materials Project.", "In a wide-gap oxide of Ti, V, Nb, Ta, Mo or W, the gap in r²SCAN is typically 0 to 15% below the measured edge of absorption, by our tests."], "structure": {"cell": {"a": 5.66, "b": 9.209, "c": 8.948, "beta": 104.25}, "sites": [["Li", "4e", 0, 0.1694, 0.25], ["Li", "8f", 0.1243, 0.3253, 0.0598], ["Li", "8f", 0.1583, 0.1138, 0.5422], ["Nb", "4e", 0, 0.5872, 0.25], ["O", "4e", 0, 0.3852, 0.25], ["O", "8f", 0.1584, 0.3306, 0.6064], ["O", "8f", 0.1863, 0.1123, 0.0878]], "relaxed_in": "r²SCAN", "before_relaxation": {"source": "a calculated one from the Alexandria database", "space_group": "C2/c", "cell": {"a": 5.745, "b": 9.358, "c": 9.092, "beta": 104.18}, "sites": [["Li", "4e", 0, 0.1688, 0.25], ["Li", "8f", 0.1246, 0.3254, 0.0602], ["Li", "8f", 0.1592, 0.1129, 0.543], ["Nb", "4e", 0, 0.5873, 0.25], ["O", "4e", 0, 0.3853, 0.25], ["O", "8f", 0.1588, 0.3296, 0.6071], ["O", "8f", 0.1862, 0.1118, 0.0877]]}}, "values": {"formation_energy_eV_per_atom": -2.431, "energy_above_hull_meV_per_atom": 32, "cohesive_energy_eV_per_atom": 5.02, "band_gap_eV": 4.45, "gap_is_direct": false, "least_direct_gap_eV": 4.52, "density_g_per_cm3": 3.05, "volume_Å3_per_atom": 10.27, "magnetic_order": "none", "dimensions_of_bonding": 3, "is_polar": false, "nearest_neighbours_Å": {"Nb–O": 1.86, "Li–O": 1.9}, "neighbours": {"Li1": "5 O (1 at 1.99, 2 at 2.04 and 2 at 2.06 Å)", "Li2": "4 O at 1.90 to 2.07 Å [LiO₄, with angles of 88 to 145°]", "Li3": "5 O at 1.95 to 2.33 Å [LiO₅ square pyramid]", "Nb": "5 O (1 at 1.86, 2 at 1.90 and 2 at 2.01 Å)", "O1": "1 Nb at 1.86 Å and 5 Li (1 at 1.99, 2 at 2.07 and 2 at 2.33 Å)", "O2": "1 Nb at 1.90 Å and 4 Li at 1.90 to 2.08 Å", "O3": "5 Li at 1.98 to 2.12 Å and 1 Nb at 2.01 Å"}, "shortest_distances_of_other_pairs_Å": {"Li–Li": 2.42, "Li–Nb": 2.81}, "lowest_mixture_of_other_formulas": [{"formula": "Li8Nb2O9", "space_group": "P-1", "share_of_atoms": 0.864, "formation_energy_eV_per_atom": -2.539, "structure_is_from": "the Materials Project"}, {"formula": "Li2O", "space_group": "Fm-3m", "share_of_atoms": 0.136, "formation_energy_eV_per_atom": -1.982, "structure_is_from": "the Materials Project"}], "energy_above_that_mixture_meV_per_atom": 32}, "notes_on_the_results": {"notes": ["Through its 5 O, Li1 shares edges with 6 Li and 2 Nb, and corners with 6 Li (Li–O–Li 111 to 168°) and 1 Nb. Through its 4 O, Li2 shares edges with 4 Li and 1 Nb, and corners with 7 Li (Li–O–Li 101 to 168°) and 2 Nb. Through its 5 O, Li3 shares edges with 6 Li and 1 Nb, and corners with 6 Li (Li–O–Li 101 to 180°) and 3 Nb. Through its 5 O, Nb shares edges with 6 Li, and corners with 11 Li.", "Another structure of this formula, one from the Materials Project in space group C2/m, lies 22 meV per atom below the crystal. That structure has a formation energy of −2.453 eV per atom and 9.7 Å³ per atom, and is listed with 11 atoms in its primitive cell. On its own mesh of k-points, that structure's gap is 3.6 eV in r²SCAN.", "No moments survive from a start with parallel spins.", "The band gap is indirect, from a point near k = (0.02, 0.89, −0.42) to Γ. The least direct gap lies at a point near k = (0, 0, 0.08). Here k is in the reciprocal axes of the conventional cell."]}, "run_times": {"relaxation_and_ground_state": ["The learned potential PET-MAD, first guess at the structure, which DFT may not use (22 atoms): 15 s on 4 vCPUs (AMD EPYC).", "r²SCAN single point (22 atoms, 45 k-points, spin-polarised): 11 s on 4 vCPUs (AMD EPYC).", "r²SCAN single point (22 atoms, 196 k-points): 7 s on 16 vCPUs (AMD EPYC).", "r²SCAN relaxation (22 atoms, 45 k-points, 6 steps): 5 s on 16 vCPUs (AMD EPYC).", "r²SCAN single point with band energies (22 atoms, 45 k-points, bands at 104 k-points): 7 s on 16 vCPUs (AMD EPYC).", "r²SCAN single point with band energies, 2 runs (22 atoms, 45 k-points): 10 s (bands at 25 k-points) and 10 s (bands at 20 k-points) on 4 vCPUs (AMD EPYC).", "Together these used 8.1 vCPU-minutes."]}}